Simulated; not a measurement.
{"material": "amorphous Ba₀.₆Ti₀.₄O₁.₄ on GaN", "family": "amorphous insulators on GaN and silicon carbide", "design": {"channel": "GaN", "host": "Ba", "guest": "Ti", "share": 0.4, "nitrogen": 0}, "what": "one periodic stack of amorphous Ba₀.₆Ti₀.₄O₁.₄ and GaN(0001), with two interfaces", "formula": "Ba25Ga120Ti17H18N120O68", "method": "Quenched from the melt with the learned potential PET-MAD, and partly relaxed in r²SCAN with the channel's inner planes held. The barriers use this stack's line-up, HSE06 edges for the channel, and dielectric-dependent PBE0 edges for the vibrating glass. The channel is two mirrored halves, whose backs are capped with hydrogen and face each other across a gap.", "check_against_measurements": {"summary": "Barriers for holes were compared with 18 photoemission values from three groups, mostly of simple oxides on GaN. A change of insulator within one group's values was 0.63 eV off, against 1.03 eV for predicting no change, but among the metal oxides alone it was hardly better than predicting no change. Barriers for electrons failed the same check (1.6 eV off, no better than no change), and oxynitrides, the interface's own dipole and the other properties are unchecked.", "properties": {"barrier for holes": {"bar": "missed, with an error in a change of 0.63 eV, where 0.5 was allowed and predicting no change gives 1.03", "least_change_taken_as_resolved": "0.65 eV"}}, "failed": {"barrier for electrons": "an error in a change of 1.63 eV, against a bar of 0.50 and 1.60 for predicting no change"}}, "known_limit": "Against 12 measured cases on GaN and SiC, ten of this method's conduction edges were within about 0.8 eV, as often high as low. MgO's was about 3 eV too low, and that of an oxide of Al and Ti 1.5 eV too high. So a change in the barrier for electrons between insulators was no better than predicting none.", "caveats": ["By our own rule, a cell is partly crystallised if its cations' strongest Bragg peak is over half a perfect crystal's. Glassy ones have 0.15 to 0.4 of it, and some lie between.", "The hybrid's gaps of these glasses can miss those of real films by about 2 eV either way. Silica's is 9.9 eV against a measured 8.9 (Afanas'ev and Stesmans, 2000), and MgO's barriers on GaN are 2.3 eV for holes and 0.1 for electrons, against a measured 1.2 and 2.8 (Supardan and colleagues, 2019)."], "quench_ps": 13.8, "partly_crystallised": false, "strongest_bragg_peak_of_the_cations": 0.231, "barriers_ev": {"electrons": 2.012, "holes": 0.464}, "r2scan_gap_at_one_k_point_ev": 1.865, "largest_force_left_ev_angstrom": 0.076, "structure_from_learned_potential": {"lattice_angstrom": [[9.567, 5.524, 0.0], [-9.567, 5.524, 0.0], [0.0, 0.0, 50.73]], "sites_fractional": [["Ga", 0.0029, 0.4994, 0.5518], ["Ga", 0.1627, 0.8257, 0.5559], ["Ga", 0.0002, 0.9974, 0.553], ["Ga", 0.1697, 0.3346, 0.5522], ["Ga", 0.3366, 0.6661, 0.5511], ["Ga", 0.3382, 0.1676, 0.5445], ["Ga", 0.4973, 0.4936, 0.5529], ["Ga", 0.6644, 0.8356, 0.5512], ["Ga", 0.4977, 0.9987, 0.5563], ["Ga", 0.6734, 0.3297, 0.5569], ["Ga", 0.8302, 0.6671, 0.5539], ["Ga", 0.8404, 0.1676, 0.5528], ["N", 0.1696, 0.6672, 0.5404], ["N", 0.3298, 0.9954, 0.541], ["N", 0.1675, 0.1652, 0.5407], ["N", 0.3348, 0.4979, 0.5391], ["N", 0.4993, 0.8368, 0.5401], ["N", 0.5083, 0.3327, 0.54], ["N", 0.662, 0.6637, 0.5408], ["N", 0.8369, 0.0002, 0.5396], ["N", 0.6681, 0.1627, 0.5418], ["N", 0.8335, 0.5009, 0.5418], ["N", 0.9998, 0.8306, 0.5409], ["N", 0.004, 0.3338, 0.5391], ["Ga", 0.1669, 0.6669, 0.502], ["Ga", 0.3329, 0.996, 0.5017], ["Ga", 0.1644, 0.1663, 0.501], ["Ga", 0.3336, 0.4999, 0.5013], ["Ga", 0.5001, 0.8345, 0.5018], ["Ga", 0.5042, 0.336, 0.5012], ["Ga", 0.6664, 0.6664, 0.5021], ["Ga", 0.8338, 0.0006, 0.5016], ["Ga", 0.6664, 0.1661, 0.5031], ["Ga", 0.8328, 0.4999, 0.5027], ["Ga", 0.0002, 0.8325, 0.5024], ["Ga", 0.0001, 0.3334, 0.5014], ["N", 0.0, 0.5, 0.4893], ["N", 0.1667, 0.8333, 0.4893], ["N", 0.0, 0.0, 0.4893], ["N", 0.1667, 0.3333, 0.4893], ["N", 0.3333, 0.6667, 0.4893], ["N", 0.3333, 0.1667, 0.4893], ["N", 0.5, 0.5, 0.4893], ["N", 0.6667, 0.8333, 0.4893], ["N", 0.5, 0.0, 0.4893], ["N", 0.6667, 0.3333, 0.4893], ["N", 0.8333, 0.6667, 0.4893], ["N", 0.8333, 0.1667, 0.4893], ["Ga", 0.0, 0.5, 0.4507], ["Ga", 0.1667, 0.8333, 0.4507], ["Ga", 0.0, 0.0, 0.4507], ["Ga", 0.1667, 0.3333, 0.4507], ["Ga", 0.3333, 0.6667, 0.4507], ["Ga", 0.3333, 0.1667, 0.4507], ["Ga", 0.5, 0.5, 0.4507], ["Ga", 0.6667, 0.8333, 0.4507], ["Ga", 0.5, 0.0, 0.4507], ["Ga", 0.6667, 0.3333, 0.4507], ["Ga", 0.8333, 0.6667, 0.4507], ["Ga", 0.8333, 0.1667, 0.4507], ["N", 0.1667, 0.6667, 0.4381], ["N", 0.3333, 1.0, 0.4381], ["N", 0.1667, 0.1667, 0.4381], ["N", 0.3333, 0.5, 0.4381], ["N", 0.5, 0.8333, 0.4381], ["N", 0.5, 0.3333, 0.4381], ["N", 0.6667, 0.6667, 0.4381], ["N", 0.8333, 1.0, 0.4381], ["N", 0.6667, 0.1667, 0.4381], ["N", 0.8333, 0.5, 0.4381], ["N", 0.0, 0.8333, 0.4381], ["N", 1.0, 0.3333, 0.4381], ["Ga", 0.1667, 0.6667, 0.3995], ["Ga", 0.3333, 1.0, 0.3995], ["Ga", 0.1667, 0.1667, 0.3995], ["Ga", 0.3333, 0.5, 0.3995], ["Ga", 0.5, 0.8333, 0.3995], ["Ga", 0.5, 0.3333, 0.3995], ["Ga", 0.6667, 0.6667, 0.3995], ["Ga", 0.8333, 1.0, 0.3995], ["Ga", 0.6667, 0.1667, 0.3995], ["Ga", 0.8333, 0.5, 0.3995], ["Ga", 0.0, 0.8333, 0.3995], ["Ga", 1.0, 0.3333, 0.3995], ["N", 0.0, 0.5, 0.3869], ["N", 0.1667, 0.8333, 0.3869], ["N", 0.0, 0.0, 0.3869], ["N", 0.1667, 0.3333, 0.3869], ["N", 0.3333, 0.6667, 0.3869], ["N", 0.3333, 0.1667, 0.3869], ["N", 0.5, 0.5, 0.3869], ["N", 0.6667, 0.8333, 0.3869], ["N", 0.5, 0.0, 0.3869], ["N", 0.6667, 0.3333, 0.3869], ["N", 0.8333, 0.6667, 0.3869], ["N", 0.8333, 0.1667, 0.3869], ["Ga", 0.0, 0.5, 0.3483], ["Ga", 0.1667, 0.8333, 0.3483], ["Ga", 0.0, 0.0, 0.3483], ["Ga", 0.1667, 0.3333, 0.3483], ["Ga", 0.3333, 0.6667, 0.3483], ["Ga", 0.3333, 0.1667, 0.3483], ["Ga", 0.5, 0.5, 0.3483], ["Ga", 0.6667, 0.8333, 0.3483], ["Ga", 0.5, 0.0, 0.3483], ["Ga", 0.6667, 0.3333, 0.3483], ["Ga", 0.8333, 0.6667, 0.3483], ["Ga", 0.8333, 0.1667, 0.3483], ["N", 0.1667, 0.6667, 0.3357], ["N", 0.3333, 1.0, 0.3357], ["N", 0.1667, 0.1667, 0.3357], ["N", 0.3333, 0.5, 0.3357], ["N", 0.5, 0.8333, 0.3357], ["N", 0.5, 0.3333, 0.3357], ["N", 0.6667, 0.6667, 0.3357], ["N", 0.8333, 1.0, 0.3357], ["N", 0.6667, 0.1667, 0.3357], ["N", 0.8333, 0.5, 0.3357], ["N", 0.0, 0.8333, 0.3357], ["N", 1.0, 0.3333, 0.3357], ["H", 0.3333, 1.0, 0.3156], ["H", 0.1667, 0.1667, 0.3156], ["H", 0.3333, 0.5, 0.3156], ["H", 0.5, 0.8333, 0.3156], ["H", 0.6667, 0.6667, 0.3156], ["H", 0.6667, 0.1667, 0.3156], ["H", 0.8333, 0.5, 0.3156], ["H", 0.0, 0.8333, 0.3156], ["H", 1.0, 0.3333, 0.3156], ["Ga", 0.0008, 0.5095, 0.0021], ["Ga", 0.1757, 0.8358, 0.0006], ["Ga", 0.9856, 0.9902, 0.001], ["Ga", 0.1396, 0.3133, 0.0017], ["Ga", 0.3342, 0.6627, 0.9996], ["Ga", 0.329, 0.1629, 0.9972], ["Ga", 0.4976, 0.4967, 0.0004], ["Ga", 0.6831, 0.8333, 0.002], ["Ga", 0.5142, 0.9995, 0.9957], ["Ga", 0.6666, 0.3354, 0.9983], ["Ga", 0.8346, 0.6846, 0.0017], ["Ga", 0.8523, 0.1759, 0.0013], ["N", 0.1736, 0.6698, 0.0136], ["N", 0.3457, 0.003, 0.0106], ["N", 0.1596, 0.1569, 0.0124], ["N", 0.3223, 0.4872, 0.0104], ["N", 0.5072, 0.829, 0.0106], ["N", 0.497, 0.3291, 0.0117], ["N", 0.6605, 0.6603, 0.0147], ["N", 0.8323, 0.0056, 0.0151], ["N", 0.6766, 0.1716, 0.0102], ["N", 0.8303, 0.5091, 0.0113], ["N", 0.0099, 0.8366, 0.0137], ["N", 0.9987, 0.3465, 0.0159], ["Ga", 0.1678, 0.6672, 0.0516], ["Ga", 0.336, 0.0013, 0.0499], ["Ga", 0.1667, 0.165, 0.051], ["Ga", 0.3317, 0.4984, 0.0505], ["Ga", 0.5008, 0.8335, 0.0503], ["Ga", 0.4994, 0.3322, 0.0505], ["Ga", 0.6656, 0.6655, 0.0524], ["Ga", 0.8335, 0.0011, 0.0527], ["Ga", 0.6677, 0.1671, 0.0499], ["Ga", 0.8321, 0.5006, 0.0508], ["Ga", 0.002, 0.834, 0.0519], ["Ga", 0.9998, 0.3348, 0.053], ["N", 0.0, 0.5, 0.0638], ["N", 0.1667, 0.8333, 0.0638], ["N", 0.0, 0.0, 0.0638], ["N", 0.1667, 0.3333, 0.0638], ["N", 0.3333, 0.6667, 0.0638], ["N", 0.3333, 0.1667, 0.0638], ["N", 0.5, 0.5, 0.0638], ["N", 0.6667, 0.8333, 0.0638], ["N", 0.5, 0.0, 0.0638], ["N", 0.6667, 0.3333, 0.0638], ["N", 0.8333, 0.6667, 0.0638], ["N", 0.8333, 0.1667, 0.0638], ["Ga", 0.0, 0.5, 0.1024], ["Ga", 0.1667, 0.8333, 0.1024], ["Ga", 0.0, 0.0, 0.1024], ["Ga", 0.1667, 0.3333, 0.1024], ["Ga", 0.3333, 0.6667, 0.1024], ["Ga", 0.3333, 0.1667, 0.1024], ["Ga", 0.5, 0.5, 0.1024], ["Ga", 0.6667, 0.8333, 0.1024], ["Ga", 0.5, 0.0, 0.1024], ["Ga", 0.6667, 0.3333, 0.1024], ["Ga", 0.8333, 0.6667, 0.1024], ["Ga", 0.8333, 0.1667, 0.1024], ["N", 0.1667, 0.6667, 0.115], ["N", 0.3333, 1.0, 0.115], ["N", 0.1667, 0.1667, 0.115], ["N", 0.3333, 0.5, 0.115], ["N", 0.5, 0.8333, 0.115], ["N", 0.5, 0.3333, 0.115], ["N", 0.6667, 0.6667, 0.115], ["N", 0.8333, 1.0, 0.115], ["N", 0.6667, 0.1667, 0.115], ["N", 0.8333, 0.5, 0.115], ["N", 0.0, 0.8333, 0.115], ["N", 1.0, 0.3333, 0.115], ["Ga", 0.1667, 0.6667, 0.1536], ["Ga", 0.3333, 1.0, 0.1536], ["Ga", 0.1667, 0.1667, 0.1536], ["Ga", 0.3333, 0.5, 0.1536], ["Ga", 0.5, 0.8333, 0.1536], ["Ga", 0.5, 0.3333, 0.1536], ["Ga", 0.6667, 0.6667, 0.1536], ["Ga", 0.8333, 1.0, 0.1536], ["Ga", 0.6667, 0.1667, 0.1536], ["Ga", 0.8333, 0.5, 0.1536], ["Ga", 0.0, 0.8333, 0.1536], ["Ga", 1.0, 0.3333, 0.1536], ["N", 0.0, 0.5, 0.1662], ["N", 0.1667, 0.8333, 0.1662], ["N", 0.0, 0.0, 0.1662], ["N", 0.1667, 0.3333, 0.1662], ["N", 0.3333, 0.6667, 0.1662], ["N", 0.3333, 0.1667, 0.1662], ["N", 0.5, 0.5, 0.1662], ["N", 0.6667, 0.8333, 0.1662], ["N", 0.5, 0.0, 0.1662], ["N", 0.6667, 0.3333, 0.1662], ["N", 0.8333, 0.6667, 0.1662], ["N", 0.8333, 0.1667, 0.1662], ["Ga", 0.0, 0.5, 0.2048], ["Ga", 0.1667, 0.8333, 0.2048], ["Ga", 0.0, 0.0, 0.2048], ["Ga", 0.1667, 0.3333, 0.2048], ["Ga", 0.3333, 0.6667, 0.2048], ["Ga", 0.3333, 0.1667, 0.2048], ["Ga", 0.5, 0.5, 0.2048], ["Ga", 0.6667, 0.8333, 0.2048], ["Ga", 0.5, 0.0, 0.2048], ["Ga", 0.6667, 0.3333, 0.2048], ["Ga", 0.8333, 0.6667, 0.2048], ["Ga", 0.8333, 0.1667, 0.2048], ["N", 0.1667, 0.6667, 0.2174], ["N", 0.3333, 1.0, 0.2174], ["N", 0.1667, 0.1667, 0.2174], ["N", 0.3333, 0.5, 0.2174], ["N", 0.5, 0.8333, 0.2174], ["N", 0.5, 0.3333, 0.2174], ["N", 0.6667, 0.6667, 0.2174], ["N", 0.8333, 1.0, 0.2174], ["N", 0.6667, 0.1667, 0.2174], ["N", 0.8333, 0.5, 0.2174], ["N", 0.0, 0.8333, 0.2174], ["N", 1.0, 0.3333, 0.2174], ["H", 0.3333, 1.0, 0.2375], ["H", 0.1667, 0.1667, 0.2375], ["H", 0.3333, 0.5, 0.2375], ["H", 0.5, 0.8333, 0.2375], ["H", 0.6667, 0.6667, 0.2375], ["H", 0.6667, 0.1667, 0.2375], ["H", 0.8333, 0.5, 0.2375], ["H", 0.0, 0.8333, 0.2375], ["H", 1.0, 0.3333, 0.2375], ["Ti", 0.3828, 0.1837, 0.6742], ["Ba", 0.5477, 0.8061, 0.9303], ["O", 0.3514, 0.3077, 0.7767], ["O", 0.0064, 0.5168, 0.9658], ["Ti", 0.2657, 0.8685, 0.7988], ["O", 0.6854, 0.8695, 0.5873], ["Ba", 0.783, 0.5445, 0.6959], ["O", 0.0131, 0.8048, 0.703], ["O", 0.9469, 0.1555, 0.6971], ["O", 0.4528, 0.5808, 0.763], ["Ba", 0.4696, 0.8271, 0.8455], ["O", 0.6436, 0.1326, 0.8469], ["O", 0.2068, 0.4917, 0.6279], ["Ba", 0.0027, 0.9878, 0.6724], ["O", 0.1778, 0.7474, 0.9156], ["Ti", 0.1616, 0.6528, 0.9486], ["O", 0.4649, 0.1075, 0.6532], ["O", 0.1563, 0.8518, 0.6517], ["O", 0.1525, 0.8128, 0.5916], ["Ba", 0.449, 0.3901, 0.7315], ["Ti", 0.0264, 0.3538, 0.6057], ["O", 0.9932, 0.9874, 0.5901], ["Ti", 0.6915, 0.1254, 0.8802], ["Ba", 0.0034, 0.5139, 0.8221], ["Ba", 0.2544, 0.0506, 0.6113], ["O", 0.5557, 0.9605, 0.894], ["O", 0.9959, 0.2096, 0.9739], ["Ba", 0.0088, 0.8632, 0.8399], ["O", 0.0204, 0.5816, 0.676], ["O", 0.8348, 0.8389, 0.9772], ["O", 0.9299, 0.3218, 0.6355], ["O", 0.1605, 0.8065, 0.9647], ["O", 0.4954, 0.5946, 0.6324], ["Ti", 0.4937, 0.7106, 0.6986], ["O", 0.5233, 0.3568, 0.6805], ["O", 0.1735, 0.2438, 0.8978], ["O", 0.6181, 0.6341, 0.8624], ["O", 0.5273, 0.8078, 0.6671], ["Ba", 0.5481, 0.2235, 0.8075], ["O", 0.784, 0.6112, 0.9296], ["O", 0.8666, 0.1454, 0.8891], ["O", 0.5084, 0.6632, 0.8138], ["O", 0.5528, 0.995, 0.9606], ["O", 0.5102, 0.3875, 0.9175], ["Ba", 0.1076, 0.174, 0.7968], ["Ba", 0.1473, 0.9516, 0.7441], ["O", 0.2148, 0.0018, 0.7987], ["Ba", 0.4506, 0.1106, 0.9296], ["O", 0.9873, 0.357, 0.7402], ["Ba", 0.2467, 0.6126, 0.7453], ["Ba", 0.9649, 0.6238, 0.6225], ["Ti", 0.9245, 0.167, 0.7312], ["O", 0.4682, 0.9932, 0.5916], ["O", 0.7501, 0.6254, 0.649], ["Ti", 0.1539, 0.6015, 0.893], ["Ti", 0.4053, 0.4826, 0.7944], ["O", 0.9859, 0.0726, 0.7498], ["Ba", 0.6297, 0.845, 0.7774], ["Ba", 0.3434, 0.4256, 0.8599], ["O", 0.7012, 0.3741, 0.737], ["Ba", 0.526, 0.0252, 0.7048], ["O", 0.5276, 0.8189, 0.7266], ["Ba", 0.3555, 0.799, 0.6272], ["Ba", 0.2702, 0.359, 0.9402], ["O", 0.8886, 0.1943, 0.588], ["Ba", 0.7471, 0.5026, 0.8813], ["Ti", 0.6672, 0.6385, 0.8287], ["O", 0.234, 0.4354, 0.8082], ["O", 0.3426, 0.54, 0.7038], ["Ti", 0.8051, 0.3152, 0.7531], ["O", 0.8126, 0.5923, 0.8334], ["O", 0.453, 0.4401, 0.5877], ["O", 0.2426, 0.1815, 0.6546], ["O", 0.0023, 0.5317, 0.8729], ["O", 0.3194, 0.66, 0.9624], ["O", 0.3263, 0.1075, 0.7075], ["Ba", 0.1136, 0.4052, 0.6745], ["O", 0.7452, 0.1294, 0.7419], ["O", 0.6838, 0.2549, 0.9007], ["Ti", 0.6461, 0.7092, 0.6534], ["O", 0.2807, 0.795, 0.7029], ["O", 0.7892, 0.8156, 0.8145], ["O", 0.9808, 0.943, 0.8881], ["O", 0.6606, 0.3423, 0.9615], ["Ti", 0.8223, 0.8552, 0.6024], ["Ti", 0.1301, 0.7649, 0.6839], ["O", 0.3687, 0.6552, 0.5868], ["O", 0.304, 0.166, 0.962], ["O", 0.5218, 0.4431, 0.8183], ["O", 0.204, 0.7719, 0.8294], ["O", 0.3104, 0.6236, 0.878], ["O", 0.1252, 0.4958, 0.9228], ["O", 0.1707, 0.7583, 0.7709], ["O", 0.0172, 0.4902, 0.5878], ["O", 0.6426, 0.6816, 0.6907], ["O", 0.5279, 0.5339, 0.9643], ["Ba", 0.687, 0.1184, 0.6202], ["O", 0.8027, 0.3305, 0.7873], ["Ti", 0.0193, 0.1183, 0.8804], ["Ti", 0.6277, 0.4735, 0.9437], ["Ba", 0.9977, 0.8546, 0.933], ["O", 0.1824, 0.3422, 0.5888], ["O", 0.679, 0.3236, 0.5922], ["O", 0.0741, 0.143, 0.8467], ["Ti", 0.3477, 0.5099, 0.6055], ["Ba", 0.8745, 0.2951, 0.9355], ["Ba", 0.5742, 0.3983, 0.6263], ["O", 0.8115, 0.6925, 0.5903], ["O", 0.4548, 0.9412, 0.7968], ["O", 0.7907, 0.8788, 0.6377]]}, "structure_after_r2scan": {"lattice_angstrom": [[9.567, 5.524, 0.0], [-9.567, 5.524, 0.0], [0.0, 0.0, 50.73]], "sites_fractional": [["Ga", 0.0015, 0.4995, 0.5519], ["Ga", 0.1613, 0.8251, 0.556], ["Ga", 0.9973, 0.9959, 0.5536], ["Ga", 0.1681, 0.3346, 0.5524], ["Ga", 0.3352, 0.6658, 0.5514], ["Ga", 0.3367, 0.1675, 0.545], ["Ga", 0.4956, 0.4938, 0.553], ["Ga", 0.6636, 0.835, 0.5513], ["Ga", 0.4966, 0.9981, 0.5563], ["Ga", 0.6713, 0.3293, 0.5568], ["Ga", 0.8289, 0.6667, 0.5543], ["Ga", 0.8391, 0.1676, 0.5531], ["N", 0.1686, 0.6669, 0.5403], ["N", 0.3289, 0.9954, 0.5411], ["N", 0.1654, 0.1644, 0.541], ["N", 0.3334, 0.4978, 0.5392], ["N", 0.4983, 0.8358, 0.5401], ["N", 0.5064, 0.3328, 0.5401], ["N", 0.6614, 0.6637, 0.5408], ["N", 0.8359, 0.0002, 0.5398], ["N", 0.6672, 0.1626, 0.5418], ["N", 0.8324, 0.5009, 0.5417], ["N", 0.9982, 0.8304, 0.541], ["N", 0.0028, 0.334, 0.5392], ["Ga", 0.1668, 0.6669, 0.5021], ["Ga", 0.3328, 0.9961, 0.5019], ["Ga", 0.164, 0.1662, 0.5013], ["Ga", 0.3334, 0.5, 0.5015], ["Ga", 0.4999, 0.8344, 0.502], ["Ga", 0.504, 0.3359, 0.5014], ["Ga", 0.6664, 0.6664, 0.5022], ["Ga", 0.8339, 0.0008, 0.5018], ["Ga", 0.6665, 0.166, 0.5032], ["Ga", 0.8327, 0.5002, 0.5028], ["Ga", 0.9998, 0.8325, 0.5027], ["Ga", 0.9999, 0.3334, 0.5015], ["N", 0.0, 0.5, 0.4893], ["N", 0.1667, 0.8333, 0.4893], ["N", 0.0, 0.0, 0.4893], ["N", 0.1667, 0.3333, 0.4893], ["N", 0.3333, 0.6667, 0.4893], ["N", 0.3333, 0.1667, 0.4893], ["N", 0.5, 0.5, 0.4893], ["N", 0.6667, 0.8333, 0.4893], ["N", 0.5, 0.0, 0.4893], ["N", 0.6667, 0.3333, 0.4893], ["N", 0.8333, 0.6667, 0.4893], ["N", 0.8333, 0.1667, 0.4893], ["Ga", 0.0, 0.5, 0.4507], ["Ga", 0.1667, 0.8333, 0.4507], ["Ga", 0.0, 0.0, 0.4507], ["Ga", 0.1667, 0.3333, 0.4507], ["Ga", 0.3333, 0.6667, 0.4507], ["Ga", 0.3333, 0.1667, 0.4507], ["Ga", 0.5, 0.5, 0.4507], ["Ga", 0.6667, 0.8333, 0.4507], ["Ga", 0.5, 0.0, 0.4507], ["Ga", 0.6667, 0.3333, 0.4507], ["Ga", 0.8333, 0.6667, 0.4507], ["Ga", 0.8333, 0.1667, 0.4507], ["N", 0.1667, 0.6667, 0.4381], ["N", 0.3333, 1.0, 0.4381], ["N", 0.1667, 0.1667, 0.4381], ["N", 0.3333, 0.5, 0.4381], ["N", 0.5, 0.8333, 0.4381], ["N", 0.5, 0.3333, 0.4381], ["N", 0.6667, 0.6667, 0.4381], ["N", 0.8333, 1.0, 0.4381], ["N", 0.6667, 0.1667, 0.4381], ["N", 0.8333, 0.5, 0.4381], ["N", 0.0, 0.8333, 0.4381], ["N", 1.0, 0.3333, 0.4381], ["Ga", 0.1667, 0.6667, 0.3995], ["Ga", 0.3333, 1.0, 0.3995], ["Ga", 0.1667, 0.1667, 0.3995], ["Ga", 0.3333, 0.5, 0.3995], ["Ga", 0.5, 0.8333, 0.3995], ["Ga", 0.5, 0.3333, 0.3995], ["Ga", 0.6667, 0.6667, 0.3995], ["Ga", 0.8333, 1.0, 0.3995], ["Ga", 0.6667, 0.1667, 0.3995], ["Ga", 0.8333, 0.5, 0.3995], ["Ga", 0.0, 0.8333, 0.3995], ["Ga", 1.0, 0.3333, 0.3995], ["N", 0.0, 0.5, 0.3869], ["N", 0.1667, 0.8333, 0.3869], ["N", 0.0, 0.0, 0.3869], ["N", 0.1667, 0.3333, 0.3869], ["N", 0.3333, 0.6667, 0.3869], ["N", 0.3333, 0.1667, 0.3869], ["N", 0.5, 0.5, 0.3869], ["N", 0.6667, 0.8333, 0.3869], ["N", 0.5, 0.0, 0.3869], ["N", 0.6667, 0.3333, 0.3869], ["N", 0.8333, 0.6667, 0.3869], ["N", 0.8333, 0.1667, 0.3869], ["Ga", 0.0, 0.5, 0.3483], ["Ga", 0.1667, 0.8333, 0.3483], ["Ga", 0.0, 0.0, 0.3483], ["Ga", 0.1667, 0.3333, 0.3483], ["Ga", 0.3333, 0.6667, 0.3483], ["Ga", 0.3333, 0.1667, 0.3483], ["Ga", 0.5, 0.5, 0.3483], ["Ga", 0.6667, 0.8333, 0.3483], ["Ga", 0.5, 0.0, 0.3483], ["Ga", 0.6667, 0.3333, 0.3483], ["Ga", 0.8333, 0.6667, 0.3483], ["Ga", 0.8333, 0.1667, 0.3483], ["N", 0.1667, 0.6667, 0.3357], ["N", 0.3333, 1.0, 0.3357], ["N", 0.1667, 0.1667, 0.3357], ["N", 0.3333, 0.5, 0.3357], ["N", 0.5, 0.8333, 0.3357], ["N", 0.5, 0.3333, 0.3357], ["N", 0.6667, 0.6667, 0.3357], ["N", 0.8333, 1.0, 0.3357], ["N", 0.6667, 0.1667, 0.3357], ["N", 0.8333, 0.5, 0.3357], ["N", 0.0, 0.8333, 0.3357], ["N", 1.0, 0.3333, 0.3357], ["H", 0.3333, 1.0, 0.3156], ["H", 0.1667, 0.1667, 0.3156], ["H", 0.3333, 0.5, 0.3156], ["H", 0.5, 0.8333, 0.3156], ["H", 0.6667, 0.6667, 0.3156], ["H", 0.6667, 0.1667, 0.3156], ["H", 0.8333, 0.5, 0.3156], ["H", 0.0, 0.8333, 0.3156], ["H", 1.0, 0.3333, 0.3156], ["Ga", 0.9995, 0.5103, 0.0018], ["Ga", 0.1749, 0.8369, 0.9997], ["Ga", 0.9854, 0.9916, 0.0003], ["Ga", 0.139, 0.315, 0.0014], ["Ga", 0.333, 0.6639, 0.9992], ["Ga", 0.3269, 0.1637, 0.9976], ["Ga", 0.4966, 0.4976, 0.0001], ["Ga", 0.6824, 0.8342, 0.0017], ["Ga", 0.5137, 0.9999, 0.9962], ["Ga", 0.6647, 0.3351, 0.9986], ["Ga", 0.8332, 0.6846, 0.0015], ["Ga", 0.8513, 0.1765, 0.0008], ["N", 0.1724, 0.6709, 0.0134], ["N", 0.3446, 0.0035, 0.0107], ["N", 0.1577, 0.1583, 0.0126], ["N", 0.3218, 0.4888, 0.0104], ["N", 0.5062, 0.8289, 0.0109], ["N", 0.496, 0.3303, 0.0119], ["N", 0.6599, 0.6612, 0.0146], ["N", 0.8324, 0.0062, 0.0148], ["N", 0.6761, 0.1721, 0.0105], ["N", 0.8292, 0.5094, 0.0114], ["N", 0.0088, 0.8375, 0.0133], ["N", 0.9977, 0.3474, 0.0157], ["Ga", 0.1676, 0.6674, 0.0513], ["Ga", 0.3357, 0.001, 0.0498], ["Ga", 0.1662, 0.1651, 0.0509], ["Ga", 0.3314, 0.4984, 0.0503], ["Ga", 0.5007, 0.8333, 0.0502], ["Ga", 0.4991, 0.3324, 0.0504], ["Ga", 0.6655, 0.6656, 0.0523], ["Ga", 0.8335, 0.0011, 0.0524], ["Ga", 0.6678, 0.1672, 0.0499], ["Ga", 0.8321, 0.5008, 0.0506], ["Ga", 0.0021, 0.8343, 0.0515], ["Ga", 0.9997, 0.335, 0.0528], ["N", 0.0, 0.5, 0.0638], ["N", 0.1667, 0.8333, 0.0638], ["N", 0.0, 0.0, 0.0638], ["N", 0.1667, 0.3333, 0.0638], ["N", 0.3333, 0.6667, 0.0638], ["N", 0.3333, 0.1667, 0.0638], ["N", 0.5, 0.5, 0.0638], ["N", 0.6667, 0.8333, 0.0638], ["N", 0.5, 0.0, 0.0638], ["N", 0.6667, 0.3333, 0.0638], ["N", 0.8333, 0.6667, 0.0638], ["N", 0.8333, 0.1667, 0.0638], ["Ga", 0.0, 0.5, 0.1024], ["Ga", 0.1667, 0.8333, 0.1024], ["Ga", 0.0, 0.0, 0.1024], ["Ga", 0.1667, 0.3333, 0.1024], ["Ga", 0.3333, 0.6667, 0.1024], ["Ga", 0.3333, 0.1667, 0.1024], ["Ga", 0.5, 0.5, 0.1024], ["Ga", 0.6667, 0.8333, 0.1024], ["Ga", 0.5, 0.0, 0.1024], ["Ga", 0.6667, 0.3333, 0.1024], ["Ga", 0.8333, 0.6667, 0.1024], ["Ga", 0.8333, 0.1667, 0.1024], ["N", 0.1667, 0.6667, 0.115], ["N", 0.3333, 1.0, 0.115], ["N", 0.1667, 0.1667, 0.115], ["N", 0.3333, 0.5, 0.115], ["N", 0.5, 0.8333, 0.115], ["N", 0.5, 0.3333, 0.115], ["N", 0.6667, 0.6667, 0.115], ["N", 0.8333, 1.0, 0.115], ["N", 0.6667, 0.1667, 0.115], ["N", 0.8333, 0.5, 0.115], ["N", 0.0, 0.8333, 0.115], ["N", 1.0, 0.3333, 0.115], ["Ga", 0.1667, 0.6667, 0.1536], ["Ga", 0.3333, 1.0, 0.1536], ["Ga", 0.1667, 0.1667, 0.1536], ["Ga", 0.3333, 0.5, 0.1536], ["Ga", 0.5, 0.8333, 0.1536], ["Ga", 0.5, 0.3333, 0.1536], ["Ga", 0.6667, 0.6667, 0.1536], ["Ga", 0.8333, 1.0, 0.1536], ["Ga", 0.6667, 0.1667, 0.1536], ["Ga", 0.8333, 0.5, 0.1536], ["Ga", 0.0, 0.8333, 0.1536], ["Ga", 1.0, 0.3333, 0.1536], ["N", 0.0, 0.5, 0.1662], ["N", 0.1667, 0.8333, 0.1662], ["N", 0.0, 0.0, 0.1662], ["N", 0.1667, 0.3333, 0.1662], ["N", 0.3333, 0.6667, 0.1662], ["N", 0.3333, 0.1667, 0.1662], ["N", 0.5, 0.5, 0.1662], ["N", 0.6667, 0.8333, 0.1662], ["N", 0.5, 0.0, 0.1662], ["N", 0.6667, 0.3333, 0.1662], ["N", 0.8333, 0.6667, 0.1662], ["N", 0.8333, 0.1667, 0.1662], ["Ga", 0.0, 0.5, 0.2048], ["Ga", 0.1667, 0.8333, 0.2048], ["Ga", 0.0, 0.0, 0.2048], ["Ga", 0.1667, 0.3333, 0.2048], ["Ga", 0.3333, 0.6667, 0.2048], ["Ga", 0.3333, 0.1667, 0.2048], ["Ga", 0.5, 0.5, 0.2048], ["Ga", 0.6667, 0.8333, 0.2048], ["Ga", 0.5, 0.0, 0.2048], ["Ga", 0.6667, 0.3333, 0.2048], ["Ga", 0.8333, 0.6667, 0.2048], ["Ga", 0.8333, 0.1667, 0.2048], ["N", 0.1667, 0.6667, 0.2174], ["N", 0.3333, 1.0, 0.2174], ["N", 0.1667, 0.1667, 0.2174], ["N", 0.3333, 0.5, 0.2174], ["N", 0.5, 0.8333, 0.2174], ["N", 0.5, 0.3333, 0.2174], ["N", 0.6667, 0.6667, 0.2174], ["N", 0.8333, 1.0, 0.2174], ["N", 0.6667, 0.1667, 0.2174], ["N", 0.8333, 0.5, 0.2174], ["N", 0.0, 0.8333, 0.2174], ["N", 1.0, 0.3333, 0.2174], ["H", 0.3333, 1.0, 0.2375], ["H", 0.1667, 0.1667, 0.2375], ["H", 0.3333, 0.5, 0.2375], ["H", 0.5, 0.8333, 0.2375], ["H", 0.6667, 0.6667, 0.2375], ["H", 0.6667, 0.1667, 0.2375], ["H", 0.8333, 0.5, 0.2375], ["H", 0.0, 0.8333, 0.2375], ["H", 1.0, 0.3333, 0.2375], ["Ti", 0.3808, 0.1826, 0.6734], ["Ba", 0.5511, 0.8043, 0.9317], ["O", 0.3515, 0.2921, 0.7772], ["O", 0.0028, 0.5199, 0.9655], ["Ti", 0.2382, 0.846, 0.7996], ["O", 0.683, 0.8656, 0.5872], ["Ba", 0.7741, 0.541, 0.6965], ["O", 0.9991, 0.8024, 0.7019], ["O", 0.9261, 0.1509, 0.6958], ["O", 0.4465, 0.5659, 0.7625], ["Ba", 0.4499, 0.8119, 0.8457], ["O", 0.6132, 0.1231, 0.8487], ["O", 0.2002, 0.49, 0.6284], ["Ba", 0.9973, 0.9904, 0.6725], ["O", 0.1591, 0.7384, 0.9148], ["Ti", 0.1588, 0.6518, 0.9479], ["O", 0.461, 0.1044, 0.6525], ["O", 0.1539, 0.8472, 0.6519], ["O", 0.1498, 0.8114, 0.5915], ["Ba", 0.437, 0.3751, 0.7309], ["Ti", 0.0216, 0.3556, 0.6059], ["O", 0.9865, 0.9825, 0.5907], ["Ti", 0.666, 0.1077, 0.8811], ["Ba", 0.9686, 0.4985, 0.8234], ["Ba", 0.2544, 0.0474, 0.6118], ["O", 0.5332, 0.9401, 0.8947], ["O", 0.9941, 0.2114, 0.9735], ["Ba", 0.9911, 0.8554, 0.8409], ["O", 0.0125, 0.5786, 0.677], ["O", 0.8318, 0.8377, 0.9764], ["O", 0.9221, 0.3279, 0.6353], ["O", 0.1648, 0.8119, 0.9638], ["O", 0.4916, 0.5997, 0.6326], ["Ti", 0.4829, 0.7008, 0.6997], ["O", 0.5201, 0.3572, 0.679], ["O", 0.1523, 0.2473, 0.8973], ["O", 0.5956, 0.6289, 0.8632], ["O", 0.5152, 0.8036, 0.669], ["Ba", 0.5129, 0.2041, 0.8064], ["O", 0.768, 0.5938, 0.9278], ["O", 0.8429, 0.1292, 0.8889], ["O", 0.4905, 0.6481, 0.8136], ["O", 0.5531, 0.992, 0.9614], ["O", 0.4921, 0.3709, 0.9181], ["Ba", 0.0958, 0.1596, 0.7956], ["Ba", 0.1459, 0.9384, 0.7429], ["O", 0.2014, 0.9894, 0.7993], ["Ba", 0.4314, 0.0904, 0.9311], ["O", 0.9729, 0.3448, 0.7406], ["Ba", 0.2345, 0.6007, 0.7474], ["Ba", 0.9636, 0.6242, 0.6234], ["Ti", 0.9147, 0.1581, 0.7306], ["O", 0.467, 0.991, 0.5915], ["O", 0.7484, 0.6333, 0.6491], ["Ti", 0.1292, 0.5878, 0.8926], ["Ti", 0.3972, 0.4677, 0.7939], ["O", 0.9945, 0.073, 0.7466], ["Ba", 0.6131, 0.8335, 0.7778], ["Ba", 0.3172, 0.4116, 0.8579], ["O", 0.6839, 0.3466, 0.7345], ["Ba", 0.5189, 0.0189, 0.7057], ["O", 0.5111, 0.8072, 0.7277], ["Ba", 0.3538, 0.7977, 0.6279], ["Ba", 0.2609, 0.3526, 0.9396], ["O", 0.8851, 0.1951, 0.5883], ["Ba", 0.7071, 0.4712, 0.8802], ["Ti", 0.6487, 0.632, 0.8297], ["O", 0.2225, 0.418, 0.8053], ["O", 0.3276, 0.5328, 0.7042], ["Ti", 0.7888, 0.2975, 0.7532], ["O", 0.7961, 0.5871, 0.8348], ["O", 0.4493, 0.4431, 0.5877], ["O", 0.2386, 0.1784, 0.6541], ["O", 0.9645, 0.501, 0.8764], ["O", 0.3181, 0.661, 0.9622], ["O", 0.3258, 0.1098, 0.7068], ["Ba", 0.1015, 0.4019, 0.675], ["O", 0.7358, 0.1109, 0.7435], ["O", 0.6598, 0.2333, 0.903], ["Ti", 0.6393, 0.7113, 0.6544], ["O", 0.2599, 0.8003, 0.7075], ["O", 0.7698, 0.8086, 0.8155], ["O", 0.9756, 0.9431, 0.8889], ["O", 0.6544, 0.3365, 0.9621], ["Ti", 0.8163, 0.8504, 0.6034], ["Ti", 0.1203, 0.7627, 0.6847], ["O", 0.3611, 0.6542, 0.5872], ["O", 0.2954, 0.1622, 0.9627], ["O", 0.5079, 0.4309, 0.82], ["O", 0.1738, 0.7543, 0.8305], ["O", 0.2725, 0.6043, 0.8738], ["O", 0.1252, 0.4956, 0.9232], ["O", 0.1386, 0.7341, 0.7723], ["O", 0.0135, 0.4918, 0.5878], ["O", 0.6332, 0.6752, 0.6913], ["O", 0.5238, 0.5309, 0.9641], ["Ba", 0.6828, 0.1188, 0.6207], ["O", 0.7773, 0.3173, 0.7872], ["Ti", 0.003, 0.1138, 0.8802], ["Ti", 0.6148, 0.4602, 0.9435], ["Ba", 0.9831, 0.836, 0.9319], ["O", 0.1785, 0.3442, 0.5889], ["O", 0.6719, 0.321, 0.592], ["O", 0.0605, 0.1386, 0.8465], ["Ti", 0.3418, 0.5094, 0.6058], ["Ba", 0.8703, 0.2979, 0.9336], ["Ba", 0.575, 0.406, 0.626], ["O", 0.808, 0.6889, 0.5906], ["O", 0.426, 0.9124, 0.7968], ["O", 0.7808, 0.8824, 0.6382]]}, "definitions": "The barrier for holes is the channel's valence edge less the insulator's, and that for electrons is the insulator's conduction edge less the channel's. By our own rule, the glass's valence edge passes over one filled level for every 20 anions, which in oxides usually puts it 0.2 to 0.7 eV under the highest, and with nitrogen can put it further. Its conduction edge passes over up to as many empty levels that are spread over fewer than ten atoms.", "run_times": ["r²SCAN and HSE06 on the channel's crystal (4 atoms): 11 s on 16 vCPUs (Intel Xeon).", "melt, quench and vibrations of the glass with PET-MAD, 6 runs (96 atoms): 1,860 to 1,978 s each on 4 vCPUs (AMD EPYC).", "r²SCAN relaxation of the glass in the DFT code, 6 runs (96 atoms): 281 to 970 s each on 16 vCPUs (AMD EPYC, Intel Xeon).", "levels of the glass in the DFT code, once with HSE06 and twice with dielectric-dependent PBE0, 6 runs (96 atoms): 340 to 769 s each on 16 vCPUs (AMD EPYC, Intel Xeon).", "melt and quench of the insulator on the channel with PET-MAD, 10 runs (278 atoms): 616 to 1,080 s each on 16 vCPUs (AMD EPYC, Intel Xeon).", "r²SCAN relaxation of the stack in the DFT code, 10 runs (368 atoms): 624 to 1,357 s each on 16 vCPUs (Intel Xeon)."]}